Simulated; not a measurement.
{"formula": "TbBi2O4Br", "space_group": "P4/mmm", "property": "point defect", "of": {"defect": "Se on Br's site"}, "method": {"name": "HSE06 supercell at one k-point, with the atoms held where r²SCAN left them after a search in PBEsol, and corrected for its size", "program": "VASP 6.6.1, with our DFT code for the band gap and the permittivities, and pydefect 0.10.1 for the correction", "known_error": "Only two deep acceptors' levels were checked, which were 0.06 and 0.13 eV deeper than measured; it binds localised holes less deeply than our study in r²SCAN, by up to 2 eV in the widest gaps."}, "notes": ["Charges from +1 to −1 were calculated, in a supercell of 64 atoms whose images lie 11.0 Å apart. There, at one mean-value k-point, away from Γ, VASP relaxed nine defect structures with PBEsol, and then, with r²SCAN, the best at each charge that the defect held. A relaxation stops, often at its first step in the second functional, once it is predicted to gain under 4 meV more in the first or 8 meV in the second, and that gain is counted. One that runs out of steps may have up to 50 meV left. The size correction (after Kumagai and Oba) uses a static permittivity of 16 to 28 by axis.", "A real Tb ion may take a hole itself, and turn tetravalent, so a state or level that has holes on other atoms may not be real.", "Each charge's spin was chosen at a k-point that splits degenerate levels, and in PBEsol unless another came close there, so a higher one may be the true one. Only the nearest neighbours are listed, so longer bonds may be left out.", "The remaining notes are on the crystal's structure and ground state.", "Tb is calculated as trivalent, with its 4f electrons held in the core, so their moment and levels are left out. Its PAW file is pslibrary's, regenerated with an added f projector that was set by agreement with VASP.", "Tb's filled 4f level can really lie above the anions' bands, and narrow the gap greatly.", "The gap in r²SCAN is typically 20 to 30% too narrow, by our tests.", "With spin–orbit coupling a gap in r²SCAN is usually too narrow, so it needn't be nearer the real one than the gap without.", "The ground state's values with spin–orbit coupling are our DFT code's without it, plus the changes that VASP finds in r²SCAN, since our DFT code can't add it with our PAW files that hold 4f electrons in the core."], "caution": "Some of these results are doubtful; see the notes after them.", "structure": {"cell": {"a": 3.886, "c": 9.265}, "sites": [["Tb", "1a", 0, 0, 0], ["Bi", "2h", 0.5, 0.5, 0.2683], ["O", "4i", 0, 0.5, 0.1497], ["Br", "1b", 0, 0, 0.5]], "relaxed_in": "r²SCAN", "starting_structure": "a measured one from the Crystallography Open Database"}, "values": {"host_band_gap_eV": 2.27, "stable_charges": null, "transition_levels": [{"charges": "+1/0", "above_valence_band_eV": null, "below_conduction_band_eV": null}, {"charges": "0/-1", "above_valence_band_eV": 1.08, "below_conduction_band_eV": 1.19}]}, "ground_state": {"method": "r²SCAN", "program": "our DFT code", "energy_above_hull_meV_per_atom": 0, "magnetic_order_without_4f_moments": "none"}, "notes_on_the_results": {"notes": ["VASP then ran HSE06 on four of the defect's structures and on the perfect cell, with the atoms held. Those are the states that were stable in r²SCAN or might become so, and the hybrid hasn't tested any other charge. The valence-band top is the perfect cell's highest level, moved by r²SCAN's step from its k-point to the true top, and the gap of 2.3 eV is HSE06's by our DFT code. These values leave out spin–orbit coupling, which narrows the ground state's gap by 0.18 eV. The 4f electrons of Tb are held in the core, so any band edge, level or trapping that they would bring is left out.", "A carrier is widely spread in the hybrid. In so small a cell its exchange with itself and the size correction then make its level too deep, so that isn't settled.", "As the Fermi level rises through the gap, the defect's charge seems to go from +1 to 0, then −1. (+1/0) isn't settled, and came out 0.35 eV above the valence-band top and 1.92 eV below the conduction-band bottom. (0/−1) lies 1.08 eV above the valence-band top and 1.19 eV below the conduction-band bottom.", "Counting from the valence-band top, the study from r²SCAN's energies, in the same gap, has (0/−1) at 1.08 eV. That study's energy at a charge of 0 isn't plain r²SCAN's, whose self-interaction tends to spread a carrier. The trapped hole's energy is taken from its orbital, as calculated in the same structure without that carrier.", "At a charge of −1, it has 8 Bi at 3.41 to 3.44 Å, 8 O at 3.77 to 3.80 Å, 4 Br at 3.91 Å and 2 Tb at 4.65 Å, where Br had 8 Bi at 3.49 Å, 8 O at 3.78 Å, 4 Br at 3.89 Å and 2 Tb at 4.63 Å. At a charge of 0, with one unpaired electron and 73% of the atoms' spin on one Se, it has 8 Bi at 3.48 Å, 8 O at 3.79 Å, 4 Br at 3.82 to 3.92 Å and 2 Tb at 4.66 Å, where Br had 8 Bi at 3.49 Å, 8 O at 3.78 Å, 4 Br at 3.89 Å and 2 Tb at 4.63 Å. At a charge of +1, with two unpaired electrons and 57% of the atoms' spin on one Se, it has 8 Bi at 3.49 Å, 8 O at 3.79 Å, 4 Br at 3.83 to 3.86 Å and 2 Tb at 4.66 Å, where Br had 8 Bi at 3.49 Å, 8 O at 3.78 Å, 4 Br at 3.89 Å and 2 Tb at 4.63 Å.", "At a charge of +1 a carrier has a wide orbital, which in so small a cell gains up to 0.12 eV too much by exchange with itself, so it may be bound that much less. With self-interaction taken out, the study in r²SCAN traps a hole 1.08 eV from the valence-band top, at a charge of 0. Methods can differ by half an eV or more on such a carrier, even on one structure.", "No starting structure put a second hole into the first one's distortion, so a state with two may lie lower than any here, which would deepen its level or add one.", "The remaining notes are on the crystal's structure and ground state.", "The ground state's band edges weren't searched for again with spin–orbit coupling, so its gap with that may be too wide."]}, "run_times": {"this_property": ["Our DFT code, r²SCAN single point, 2 runs (8 atoms): 11 s (72 k-points) and 13 s (256 k-points) on 4 vCPUs (Intel Xeon).", "Our DFT code, HSE06 single point with band energies (8 atoms, 72 k-points, bands at 2 k-points): 33 s on 16 vCPUs (Intel Xeon).", "Our DFT code, r²SCAN single point with band energies (8 atoms, 128 k-points, bands at 4 k-points): 14 s on 4 vCPUs (Intel Xeon).", "Our DFT code, r²SCAN DFPT Γ-point phonons, permittivity and Born charges with their ground state (8 atoms, 100 k-points, 400-point k-mesh for the field's response in a reduced basis, 1,176-point k-mesh for the sum of the electric susceptibility): 80 s on 16 vCPUs (AMD EPYC).", "pydefect, finite-size charge corrections, 18 runs: 1 to 5 s each on 4 vCPUs (AMD EPYC), summing to 46 s.", "Its runs, timed or not, include those on the perfect crystal, and the semilocal search for the defect's structures."]}}